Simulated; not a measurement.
{"formula": "CaAgGe2O6", "space_group": "C2/c", "property": "effective masses", "method": {"name": "r²SCAN without spin–orbit coupling or phonons, as the bare bands' conductivity masses, averaged over each edge's carriers at 300 K", "program": "The DFT code and BoltzTraP2 26.3.1", "known_error": "We have no test on magnets or on bands as narrow as its electrons' and holes', whose masses depend strongly on the functional, and whose real carriers often hop as small polarons."}, "notes": ["A carrier's mass is the harmonic mean over directions.", "The distance to the next band is the least at one k-point, among the states within 0.1 eV of the edge.", "The masses are averaged over magnetic domains.", "The moments are held in their order, which a real crystal may have lost at 300 K. Another order, even of nearly the same energy, can halve or double a heavy mass.", "Values are capped at 50 mₑ. A heavier mass is only rough, and the interpolation's noise can make it far too light.", "The remaining notes are on the crystal's structure and ground state.", "r²SCAN can choose the wrong magnetic order, or give one to a crystal that really has none."], "caution": "Some of these results are doubtful; see the notes after them.", "values": {"electron_mass_mₑ": 21, "electron_masses_by_direction_mₑ": {"at 21° from [101]": 14, "along b": 18, "at 14° from [10−1]": "over 50"}, "electron_density_of_states_mass_mₑ": 15, "effective_density_of_conduction_states_at_300_K_per_cm3": 1.5e+21, "distance_to_the_next_conduction_band_of_its_spin_eV": 0.0, "hole_mass_mₑ": 13, "hole_masses_by_direction_mₑ": {"along b": 9.4, "at 2° from the normal to the bc plane": 12, "at 2° from c": 23}, "hole_density_of_states_mass_mₑ": 9.7, "effective_density_of_valence_states_at_300_K_per_cm3": 7.6e+20, "distance_to_the_next_valence_band_of_its_spin_eV": 0.0}, "structure": {"cell": {"a": 10.498, "b": 9.696, "c": 5.679, "beta": 108.54}, "sites": [["Ag", "4e", 0, 0.2271, 0.25], ["Ca", "4e", 0, 0.6016, 0.25], ["Ge", "8f", 0.2013, 0.0835, 0.7215], ["O", "8f", 0.1249, 0.4154, 0.1628], ["O", "8f", 0.1257, 0.2413, 0.6181], ["O", "8f", 0.1372, 0.0279, 0.9611]], "relaxed_in": "r²SCAN", "starting_structure": "a calculated one from the Alexandria database"}, "ground_state": {"method": "r²SCAN", "program": "dft", "energy_above_hull_meV_per_atom": 67, "magnetic_order": "antiferromagnetic", "kind_of_order_is_decided_in_this_method": false}, "notes_on_the_results": {"notes": ["Electrons: 13.5 mₑ at 21° from [101], 17.5 along b and 69 at 14° from [10−1], with a harmonic mean of 20.6. Their density-of-states mass, with all bands and valleys, is 15.1 mₑ. At the edge's own wavevector, the next band of its spin lies 0.05 eV higher. Among the states within 0.1 eV of the edge, that vertical distance falls to zero.", "The gap of these bands, 0.76 eV, is well under HSE06's, 2.01, so their edges may be other states than the real ones, or have other shapes.", "The magnetic cell is twice as large as the crystal's primitive cell. That folds the bands, so the next band can be the same one, brought from another wavevector.", "The remaining notes are on the crystal's structure and ground state.", "The magnetic order is undecided, since the lowest states are too close to rank with confidence.", "The gap depends on the order: in r²SCAN and on the same k-points, another state, with a net moment of 1.0 μB per formula unit, has a gap that is 0.15 eV narrower.", "Without a U, the gap in r²SCAN of a compound with moments on an open d shell can be several times too narrow."]}, "run_times": {"this_property": ["r²SCAN single point with band energies, 9 runs (40 atoms, 72 k-points, spin-polarised): from 61 s (bands at 1 k-point) to 3.3 min (bands at 160 k-points) on 16 vCPUs (AMD EPYC), summing to 22 min.", "BoltzTraP2, band interpolation and Boltzmann transport (40 atoms, 12 bands, 341 irreducible k-points): 7 s on 4 vCPUs (AMD EPYC).", "Together these used 5.9 vCPU-hours."]}}